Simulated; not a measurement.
{"formula": "CaMnGeO4", "space_group": "Pnma", "property": "effective masses", "method": {"name": "r²SCAN+U without spin–orbit coupling or phonons, as the bare bands' conductivity masses, averaged over each edge's carriers at 300 K", "program": "The DFT code and BoltzTraP2 26.3.1"}, "notes": ["A carrier's mass is the harmonic mean over directions.", "The distance to the next band is the least at one k-point, among the states within 0.1 eV of the edge.", "The moments are held in their order, which a real crystal may have lost at 300 K. Another order, even of nearly the same energy, can halve or double a heavy mass.", "These masses can depend strongly on the U, and with the same U two codes differed by a quarter in one of our tests. Real carriers in such a crystal may hop as small polarons, which are left out.", "Coordinates of k are in the reciprocal axes of the conventional cell.", "The remaining notes are on the crystal's structure and ground state.", "In our tests on oxides of divalent Mn or Ni, the gap in r²SCAN with a U was mostly too narrow, by up to 1.8 eV.", "r²SCAN+U can choose the wrong magnetic order, or give one to a crystal that really has none."], "caution": "Some of these results are doubtful; see the notes after them.", "values": {"electron_mass_mₑ": 0.43, "electron_masses_by_direction_mₑ": {"along c": 0.4, "along b": 0.44, "along a": 0.46}, "electron_density_of_states_mass_mₑ": 0.43, "effective_density_of_conduction_states_at_300_K_per_cm3": 7e+18, "conduction_bottom_at": "Γ", "distance_to_the_next_conduction_band_of_its_spin_eV": 1.1, "hole_mass_mₑ": 13, "hole_masses_by_direction_mₑ": {"along b": 7.1, "along a": 22, "along c": 25}, "hole_density_of_states_mass_mₑ": 16, "effective_density_of_valence_states_at_300_K_per_cm3": 1.6e+21, "valence_top_at": "near k = (0, 0.09, 0.28)", "distance_to_the_next_valence_band_of_its_spin_eV": 0.0}, "structure": {"cell": {"a": 11.311, "b": 6.534, "c": 5.103}, "sites": [["Ca", "4c", 0.2238, 0.25, 0.4885], ["Mn", "4a", 0, 0, 0], ["Ge", "4c", 0.4131, 0.25, 0.9248], ["O", "4c", 0.053, 0.25, 0.7372], ["O", "4c", 0.4148, 0.25, 0.2662], ["O", "8d", 0.1545, 0.5368, 0.2729]], "relaxed_in": "r²SCAN+U (U = 1.7 eV on Mn)", "starting_structure": "a calculated one from the Materials Project"}, "ground_state": {"method": "r²SCAN+U", "program": "dft", "energy_above_hull_meV_per_atom": 0, "magnetic_order": "antiferromagnetic"}, "notes_on_the_results": {"notes": ["The valence band comes within 0.02 eV of its top at a point near k = (0.01, 0.07, 0.25) too.", "The remaining notes are on the crystal's structure and ground state.", "In rougher runs, whose k-points may differ, another magnetic order lies only 1.8 meV per Mn above the one that is given, and has a gap in r²SCAN+U that is about 0.3 eV narrower."], "on_the_method": {"known_error": "We have no test on magnets or on bands as narrow as its holes', whose masses depend strongly on the functional and the U, and whose real carriers often hop as small polarons."}}, "run_times": {"this_property": ["r²SCAN+U single point with band energies, 7 runs (28 atoms, 108 k-points, spin-polarised): from 24 s (bands at 1 k-point) to 2.2 min (bands at 276 k-points) on 16 vCPUs (AMD EPYC), summing to 8.7 min.", "BoltzTraP2, band interpolation and Boltzmann transport (28 atoms, 10 bands, 575 irreducible k-points): 19 s on 4 vCPUs (AMD EPYC).", "Together these used 2.3 vCPU-hours."]}}